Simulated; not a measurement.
{"formula": "MgSe", "space_group": "F-43m", "property": "effective masses", "method": {"name": "r²SCAN+rVV10 without spin–orbit coupling or phonons, as the bare bands' conductivity masses, averaged over each edge's carriers at 300 K", "program": "The DFT code and BoltzTraP2 26.3.1", "known_error": "In our tests against HSE06 with spin–orbit coupling, r²SCAN's mean masses were 8% off for the electrons of 12 semiconductors and 13% off for the holes of nine, which were mostly too light."}, "notes": ["The distance to the next band is the least at one k-point, among the states within 0.1 eV of the edge.", "Spin–orbit coupling splits a degenerate valence top, and in our tests on nine cubic crystals made the holes' density-of-states mass 1.8 times lighter.", "The remaining notes are on the crystal's structure and ground state.", "The gap in r²SCAN+rVV10 is typically 20 to 30% too narrow, by our tests."], "values": {"electron_mass_mₑ": 0.22, "electron_density_of_states_mass_mₑ": 0.22, "effective_density_of_conduction_states_at_300_K_per_cm3": 2.5e+18, "conduction_bottom_at": "Γ", "distance_to_the_next_conduction_band_eV": 4.31, "hole_mass_mₑ": 1.3, "hole_density_of_states_mass_mₑ": 4.9, "effective_density_of_valence_states_at_300_K_per_cm3": 2.7e+20, "valence_top_at": "Γ", "distance_to_the_next_valence_band_eV": 0.0}, "structure": {"cell": {"a": 5.929}, "sites": [["Mg", "4a", 0, 0, 0], ["Se", "4c", 0.25, 0.25, 0.25]], "relaxed_in": "r²SCAN+rVV10", "starting_structure": "a calculated one from the Open Quantum Materials Database"}, "ground_state": {"method": "r²SCAN+rVV10", "program": "dft", "energy_above_hull_meV_per_atom": 24, "magnetic_order": "none"}, "notes_on_the_results": {"notes": ["Three bands meet at the valence top.", "The remaining notes are on the crystal's structure and ground state.", "The crystal lies 24 meV per atom above another structure of this formula, a measured one (COD 9008673) in space group Fm-3m."]}, "run_times": {"this_property": ["r²SCAN+rVV10 single point with band energies, 7 runs (2 atoms, 6×6×6 k-mesh): from 2 s (bands at 45 k-points) to 15 s (bands at 251 k-points) on 4 vCPUs, summing to 51 s.", "BoltzTraP2, band interpolation and Boltzmann transport (2 atoms, 4 bands, 590 irreducible k-points): 44 s on 4 vCPUs (Intel Xeon).", "Together these used 6.3 vCPU-minutes."]}}